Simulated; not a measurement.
{"formula": "Fe2Ni3Al", "space_group": "Cmmm", "property": "relaxed structure and formation energy", "method": {"name": "r²SCAN", "program": "dft", "known_error": "On magnetic metals in our tests, it missed measured formation enthalpies by 0.08 eV per atom and volumes by 2% on average. Its competing phases and elements may have used any of our builds. Put on one zero, their energies agreed within 0.13 meV per atom in nine of ten, but about one magnetic run in fifty ended in another state."}, "notes": ["A learned potential took the relaxation's first steps, and DFT finished it. No distortion of lower symmetry was looked for, except any that an order of spins or orbitals brings, so the crystal may be unstable against one.", "The hull is built from a list of measured and predicted phases of these elements, in the same method. Most of those were relaxed by a learned potential and then loosely by DFT, which in a few left the potential's cell as it was.", "In our tests the cohesive energies of 22 transition metals missed by 0.4 eV per atom on average, and a compound carries its elements' errors in proportion.", "The states at the Fermi level are averaged over about 0.1 eV.", "A label such as Fe1 counts that element's sites, in the structure's order.", "The formation energy is relative to ferromagnetic bcc Fe, ferromagnetic fcc Ni and fcc Al.", "Our list of phases has no other structure of this formula, so none was compared.", "r²SCAN puts the magnetic metals Cr, Fe and Co too low in energy beside many of their compounds, so one that has been made can seem unstable, most of all where that element is among its competing phases. In our tests, the formation energies of CoSb, Co₂P, Zr₂Co, HfCo₂, FeGe, FeSi and Cr₃Si lay about 0.1 to 0.2 eV per atom above measured ones, but those of Pt's alloys with Cr or Fe (CrPt₃, FePt, FePt₃ and Fe₃Pt) lay about as far below.", "r²SCAN can give a metal moments that are too large, or that the real one lacks, and can choose the wrong order."], "structure": {"cell": {"a": 3.669, "b": 11.027, "c": 6.796}, "sites": [["Fe", "2a", 0, 0, 0], ["Fe", "2d", 0, 0, 0.5], ["Fe", "4i", 0, 0.3335, 0], ["Ni", "4l", 0, 0.5, 0.2516], ["Ni", "8n", 0, 0.1657, 0.2551], ["Al", "4j", 0, 0.3364, 0.5]], "relaxed_in": "r²SCAN", "before_relaxation": {"source": "a calculated one from the Alexandria database", "space_group": "Cmmm", "cell": {"a": 3.636, "b": 10.961, "c": 6.966}, "sites": [["Fe", "2a", 0, 0, 0], ["Fe", "2d", 0, 0, 0.5], ["Fe", "4i", 0, 0.3332, 0], ["Ni", "4l", 0, 0.5, 0.2451], ["Ni", "8n", 0, 0.1659, 0.2523], ["Al", "4j", 0, 0.3402, 0.5]]}}, "values": {"formation_energy_eV_per_atom": -0.247, "energy_above_hull_meV_per_atom": 51, "cohesive_energy_eV_per_atom": 4.73, "band_gap_eV": 0.0, "states_at_fermi_level_per_eV_per_atom": 0.51, "unenhanced_sommerfeld_coefficient_mJ_per_K2_per_mol_of_atoms": 1.21, "density_g_per_cm3": 7.6, "volume_Å3_per_atom": 11.46, "magnetic_order": "ferromagnetic", "kind_of_order_is_decided_in_this_method": true, "net_moment_μB_per_formula_unit": 7.46, "dimensions_of_bonding": 3, "is_polar": false, "nearest_neighbours_Å": {"Fe–Ni": 2.47, "Ni–Al": 2.47}, "neighbours": {"Fe1": "8 Ni (4 at 2.51 and 4 at 2.52 Å) and 4 Fe at 2.60 Å [cuboctahedron]", "Fe2": "8 Ni (4 at 2.47 and 4 at 2.49 Å) and 4 Al at 2.57 Å [cuboctahedron]", "Fe3": "8 Ni (2 at 2.51, 4 at 2.52 and 2 at 2.54 Å) and 4 Fe at 2.60 Å [cuboctahedron]", "Ni1": "2 Al at 2.47 Å, 6 Fe (2 at 2.49 and 4 at 2.51 Å) and 4 Ni at 2.59 Å [cuboctahedron]", "Ni2": "5 Fe (1 at 2.47, 3 at 2.52 and 1 at 2.54 Å), 3 Al (2 at 2.48 and 1 at 2.51 Å) and 4 Ni (2 at 2.59 and 2 at 2.61 Å) [cuboctahedron]", "Al": "8 Ni (2 at 2.47, 4 at 2.48 and 2 at 2.51 Å), 2 Fe at 2.57 Å and 2 Al at 2.64 Å [cuboctahedron]"}, "lowest_mixture_of_other_formulas": [{"formula": "Ni5Al3", "space_group": "Cmmm", "share_of_atoms": 0.444, "formation_energy_eV_per_atom": -0.559, "structure_is_from": "the Materials Project"}, {"formula": "FeNi", "space_group": "P4/mmm", "share_of_atoms": 0.413, "formation_energy_eV_per_atom": -0.105, "structure_is_from": "the Materials Project"}, {"formula": "Fe8Ni", "space_group": "I4/mmm", "share_of_atoms": 0.143, "formation_energy_eV_per_atom": -0.044, "structure_is_from": "Alexandria"}], "energy_above_that_mixture_meV_per_atom": 51}, "run_times": {"relaxation_and_ground_state": ["The learned potential PET-OMat, first guess at the structure, which DFT may not use (12 atoms): 7 s on 4 vCPUs (AMD EPYC).", "r²SCAN single point, 9 runs (12 atoms): from 7 s (240 k-points, light settings) to 24 s (240 k-points, spin-polarised, light settings) on 4 vCPUs (AMD EPYC), summing to 2.2 min.", "r²SCAN single point, 18 runs (spin-polarised): from 8 s (12 atoms, 320 k-points, light settings) to 50 s (48 atoms, 72 k-points, light settings) on 16 vCPUs (AMD EPYC), summing to 6.4 min.", "r²SCAN relaxation, 5 runs (spin-polarised): from 20 s (12 atoms, 300 k-points, 6 steps) to 95 s (24 atoms, 160 k-points, 14 steps) on 16 vCPUs (AMD EPYC), summing to 4.5 min.", "r²SCAN single point with band energies (12 atoms, 750 k-points, bands at 275 k-points, spin-polarised): 23 s on 16 vCPUs (AMD EPYC).", "Together these used 3.2 vCPU-hours."]}}